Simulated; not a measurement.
{"formula": "ZnAl2Se2S2", "space_group": "C2", "property": "quasiparticle band gap", "method": {"name": "G₀W₀ from r²SCAN, without phonons or spin–orbit coupling, but for the values that name the coupling", "program": "dft", "known_error": "In our tests on 44 semiconductors without heavy atoms, none an oxide, G₀W₀ from r²SCAN missed the measured band gap by 0.15 eV on average, and was more often too wide."}, "notes": ["For the gap with spin–orbit coupling, each band edge is moved as the coupling moves it in r²SCAN.", "Excitons absorb light below this gap: by some tens of meV in a covalent semiconductor, by up to several tenths of an eV in an oxide, and by 1 to 4 eV where molecular ions or separate groups, such as NO₂⁻ or VO₄³⁻, hold them.", "The DFT code gives the quasiparticle levels, and our own scripts extrapolate them in plane waves and k-points and interpolate them onto a denser mesh of k-points.", "Coordinates of k are in the reciprocal axes of the conventional cell."], "caution": "The crystal's structure or ground state is in some doubt; see the notes after the results.", "values": {"band_gap_eV": 4.22, "gap_type": "indirect", "valence_top_at": "zone-boundary point k = (0, 0, 0.5)", "conduction_bottom_at": "Γ", "least_direct_gap_eV": 4.31, "least_direct_gap_at": "Γ", "numerical_error_eV": 0.08, "quasiparticle_weight_at_valence_top": 0.79, "quasiparticle_weight_at_conduction_bottom": 0.81, "gap_between_the_same_states_in_r²SCAN_eV": 3.01, "gap_between_the_same_states_with_bare_exchange_eV": 9.6, "band_gap_with_spin_orbit_eV": 4.22, "gap_type_with_spin_orbit": "indirect, but nearly direct", "least_direct_gap_with_spin_orbit_eV": 4.27}, "structure": {"cell": {"a": 7.628, "b": 10.602, "c": 5.439, "beta": 134.18}, "sites": [["Zn", "2a", 0, 0, 0], ["Al", "2a", 0, 0.4998, 0], ["Al", "2b", 0, 0.7402, 0.5], ["Se", "4c", 0.2345, 0.3641, 0.4903], ["S", "4c", 0.2372, 0.624, 0.9884]], "relaxed_in": "r²SCAN", "starting_structure": "a calculated one from the Materials Project"}, "ground_state": {"method": "r²SCAN", "program": "dft", "energy_above_hull_meV_per_atom": 9, "band_gap_eV": 3.01, "magnetic_order": "none"}, "notes_on_the_results": {"notes": ["On 32 k-points, with the screening and the empty bands cut off at 100 eV, G₀W₀'s gap is an unconverged 4.01 eV. Extrapolating the mesh, from 16 and 32 points, changes that by +0.06 eV. Extrapolating the basis, by runs with harder PAW files and cutoffs of up to 260 eV on a coarser mesh, and by a remainder that is fitted to higher cutoffs in small cells, changes it by +0.15 eV. The numerical error is about ±0.08 eV, mostly from the k-mesh.", "Spin–orbit coupling changes r²SCAN's gap by under 0.02 eV.", "The remaining notes are on the crystal's structure and ground state.", "Learned potentials relaxed some other structures of this formula and put them higher, and DFT didn't calculate them, so one may still be lower."]}, "run_times": {"this_property": ["G₀W₀@r²SCAN quasiparticle energies with their ground state, 6 runs (7 atoms): from 9 s (4 k-points, 389 bands, 100 eV screening cutoff) to 70 s (4 k-points, 1,544 bands, 260 eV screening cutoff) on 4 vCPUs (AMD EPYC), summing to 3.4 min.", "r²SCAN single point with band energies, 2 runs (7 atoms, 75 k-points): 5 s (bands at 1 k-point) and 8 s (bands at 10 k-points) on 4 vCPUs.", "r²SCAN+SOC single point with band energies (7 atoms, 75 k-points, with a search for the band edges over many further k-points): 66 s on 4 vCPUs (Intel Xeon Platinum 8488C).", "Together these used 19 vCPU-minutes."]}}